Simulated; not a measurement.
{"formula": "Li2SnGeCl6", "space_group": "R3", "property": "effective masses", "method": {"name": "r²SCAN+rVV10 without spin–orbit coupling or phonons, as the bare bands' conductivity masses, averaged over each edge's carriers at 300 K", "program": "The DFT code and BoltzTraP2 26.3.1", "known_error": "We have no test on bands as narrow as its holes', whose masses depend strongly on the functional, and whose real carriers often hop as small polarons, while in our tests the electrons' masses of 12 semiconductors were 8% off HSE06's."}, "notes": ["A carrier's mass is the harmonic mean over directions.", "The distance to the next band is the least at one k-point, among the states within 0.1 eV of the edge.", "Spin–orbit coupling on its heavy atoms can change the masses markedly.", "Coordinates of k are in the reciprocal axes of the conventional cell.", "The remaining notes are on the crystal's structure and ground state.", "The gap of a halide in r²SCAN+rVV10 is typically 25 to 35% too narrow, by our tests."], "values": {"electron_mass_mₑ": 1.2, "electron_masses_by_direction_mₑ": {"in the ab plane": 1.2, "along c": 1.3}, "electron_density_of_states_mass_mₑ": 3.4, "effective_density_of_conduction_states_at_300_K_per_cm3": 1.6e+20, "conduction_bottom_at": "zone-boundary point k = (0, 0.5, 1)", "distance_to_the_next_conduction_band_eV": 0.43, "hole_mass_mₑ": 8.5, "hole_masses_by_direction_mₑ": {"in the ab plane": 13, "along c": 5.1}, "hole_density_of_states_mass_mₑ": 13, "effective_density_of_valence_states_at_300_K_per_cm3": 1.1e+21, "valence_top_at": "near k = (0.29, −0.14, 1.48)", "distance_to_the_next_valence_band_eV": 0.09}, "structure": {"cell": {"a": 6.841, "c": 18}, "sites": [["Li", "3a", 0, 0, 0], ["Li", "3a", 0, 0, 0.4881], ["Sn", "3a", 0, 0, 0.1861], ["Ge", "3a", 0, 0, 0.672], ["Cl", "9b", 0.0138, 0.4221, 0.759], ["Cl", "9b", 0.0156, 0.5718, 0.2591]], "relaxed_in": "r²SCAN+rVV10", "starting_structure": "a calculated one from the Alexandria database"}, "ground_state": {"method": "r²SCAN+rVV10", "program": "dft", "energy_above_hull_meV_per_atom": 24, "magnetic_order": "none"}, "run_times": {"this_property": ["r²SCAN+rVV10 single point with band energies, 2 runs (10 atoms, 50 k-points): 12 s (bands at 1 k-point) and 28 s (bands at 40 k-points) on 4 vCPUs (Intel Xeon).", "r²SCAN+rVV10 single point with band energies, 4 runs (10 atoms, 50 k-points): from 15 s (bands at 291 k-points) to 22 s (bands at 320 k-points) on 16 vCPUs (Intel Xeon), summing to 70 s.", "BoltzTraP2, band interpolation and Boltzmann transport (10 atoms, 4 bands, 556 irreducible k-points): 5 s on 4 vCPUs (AMD EPYC).", "Together these used 22 vCPU-minutes."]}}